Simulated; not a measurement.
{"material": "amorphous Lu₀.₉Hf₀.₁O₁.₅₅ on GaN", "family": "amorphous insulators on GaN and silicon carbide", "design": {"channel": "GaN", "host": "Lu", "guest": "Hf", "share": 0.1, "nitrogen": 0}, "what": "one cell of amorphous Lu₀.₉Hf₀.₁O₁.₅₅", "formula": "Hf4Lu36O62", "method": "Quenched from the melt with the learned potential PET-MAD, which also gave the vibrations, and relaxed with its cell in r²SCAN (our DFT code). The gap with vibrations is from one snapshot, so its difference from the gap at rest is noisy. A gap is at Γ. It passes over one filled level for every 20 anions, and up to as many empty ones that are spread over fewer than ten atoms. The optical permittivity is from r²SCAN in VASP.", "check_against_measurements": {"summary": "Barriers for holes were compared with 18 photoemission values from three groups, mostly of simple oxides on GaN. A change of insulator within one group's values was 0.63 eV off, against 1.03 eV for predicting no change, but among the metal oxides alone it was hardly better than predicting no change. Barriers for electrons failed the same check (1.6 eV off, no better than no change), and oxynitrides, the interface's own dipole and the other properties are unchecked.", "properties": {"barrier for holes": {"bar": "missed, with an error in a change of 0.63 eV, where 0.5 was allowed and predicting no change gives 1.03", "least_change_taken_as_resolved": "0.65 eV"}}, "failed": {"barrier for electrons": "an error in a change of 1.63 eV, against a bar of 0.50 and 1.60 for predicting no change"}}, "known_limit": "Against 12 measured cases on GaN and SiC, ten of this method's conduction edges were within about 0.8 eV, as often high as low. MgO's was about 3 eV too low, and that of an oxide of Al and Ti 1.5 eV too high. So a change in the barrier for electrons between insulators was no better than predicting none.", "caveats": ["By our own rule, a cell is partly crystallised if its cations' strongest Bragg peak is over half a perfect crystal's. Glassy ones have 0.15 to 0.4 of it, and some lie between.", "The hybrid's gaps of these glasses can miss those of real films by about 2 eV either way. Silica's is 9.9 eV against a measured 8.9 (Afanas'ev and Stesmans, 2000), and MgO's barriers on GaN are 2.3 eV for holes and 0.1 for electrons, against a measured 1.2 and 2.8 (Supardan and colleagues, 2019)."], "quench_ps": 14.1, "partly_crystallised": true, "density_g_cm3": 9.195, "optical_permittivity_zz": 3.664, "gap_ev": {"r2scan": 3.838, "hse06": 4.99, "dielectric_dependent_pbe0": 5.932, "dielectric_dependent_pbe0_with_vibrations": 5.57}, "cations": {"Hf": {"anions_around": 6.25, "median_bond_angstrom": 2.078}, "Lu": {"anions_around": 6.139, "median_bond_angstrom": 2.228}}, "largest_force_left_ev_angstrom": 0.298, "structure_from_learned_potential": {"lattice_angstrom": [[11.291, 0.0, 0.0], [0.0, 11.291, 0.0], [0.0, 0.0, 11.291]], "sites_fractional": [["Hf", 0.9038, 0.0108, 0.3755], ["Lu", 0.1541, 0.0931, 0.2628], ["O", 0.1606, 0.266, 0.2038], ["Lu", 0.3189, 0.4614, 0.6983], ["Lu", 0.0826, 0.5322, 0.5268], ["O", 0.229, 0.2777, 0.6917], ["O", 0.7218, 0.7162, 0.4325], ["Lu", 0.7339, 0.1862, 0.8958], ["O", 0.456, 0.333, 0.7609], ["O", 0.5005, 0.5907, 0.4196], ["Hf", 0.2435, 0.6377, 0.0012], ["O", 0.4599, 0.8154, 0.8125], ["O", 0.6374, 0.694, 0.2098], ["Lu", 0.5569, 0.691, 0.7038], ["Lu", 0.0403, 0.6385, 0.7934], ["Lu", 0.7566, 0.489, 0.8082], ["Lu", 0.5778, 0.8132, 0.3459], ["Lu", 0.4656, 0.1205, 0.1185], ["O", 0.7381, 0.3052, 0.7281], ["O", 0.8551, 0.659, 0.772], ["Lu", 0.9309, 0.4281, 0.3179], ["O", 0.5782, 0.573, 0.8529], ["O", 0.1538, 0.2398, 0.9284], ["O", 0.9306, 0.5912, 0.2193], ["O", 0.661, 0.846, 0.9606], ["Lu", 0.5756, 0.233, 0.6532], ["O", 0.742, 0.94, 0.3145], ["O", 0.0425, 0.0877, 0.6836], ["Hf", 0.3403, 0.6705, 0.4787], ["O", 0.5815, 0.0757, 0.9684], ["Lu", 0.966, 0.1998, 0.0865], ["Lu", 0.0591, 0.3376, 0.7921], ["O", 0.0312, 0.71, 0.6173], ["Lu", 0.2406, 0.3534, 0.0607], ["Lu", 0.8711, 0.1738, 0.6661], ["O", 0.523, 0.8718, 0.5185], ["O", 0.2831, 0.1715, 0.432], ["O", 0.2715, 0.8648, 0.5557], ["O", 0.4437, 0.0769, 0.7017], ["Lu", 0.3277, 0.1804, 0.8234], ["Lu", 0.3995, 0.0223, 0.5236], ["O", 0.3897, 0.7574, 0.3185], ["O", 0.6927, 0.8304, 0.7019], ["O", 0.0028, 0.6934, 0.9781], ["Lu", 0.833, 0.783, 0.911], ["O", 0.9482, 0.4671, 0.8734], ["O", 0.8825, 0.8894, 0.5211], ["O", 0.5678, 0.103, 0.4976], ["O", 0.2505, 0.0041, 0.838], ["O", 0.7474, 0.3875, 0.3234], ["Lu", 0.2653, 0.3525, 0.3609], ["O", 0.5939, 0.3445, 0.5048], ["Lu", 0.7041, 0.9701, 0.1121], ["Lu", 0.0881, 0.8396, 0.4871], ["O", 0.8405, 0.8375, 0.1077], ["O", 0.8086, 0.1227, 0.4895], ["Lu", 0.6733, 0.5148, 0.4607], ["O", 0.5664, 0.4828, 0.1049], ["O", 0.8993, 0.3756, 0.1262], ["Lu", 0.3578, 0.8516, 0.1643], ["O", 0.3318, 0.4445, 0.2126], ["O", 0.2079, 0.7132, 0.8486], ["O", 0.1335, 0.499, 0.7098], ["O", 0.923, 0.1939, 0.87], ["O", 0.4098, 0.6792, 0.0716], ["O", 0.3775, 0.6493, 0.6524], ["O", 0.2881, 0.4881, 0.5045], ["Lu", 0.8353, 0.7083, 0.5903], ["Lu", 0.0712, 0.055, 0.8688], ["Lu", 0.4954, 0.4144, 0.9335], ["Lu", 0.7005, 0.3492, 0.1362], ["O", 0.396, 0.2531, 0.9987], ["O", 0.1981, 0.7778, 0.1042], ["O", 0.8958, 0.5474, 0.4697], ["O", 0.9913, 0.8618, 0.2988], ["O", 0.6904, 0.569, 0.6368], ["O", 0.5832, 0.2209, 0.2197], ["O", 0.1285, 0.5098, 0.0531], ["O", 0.0788, 0.034, 0.437], ["O", 0.3129, 0.0311, 0.1887], ["Lu", 0.6957, 0.9611, 0.5595], ["Lu", 0.6051, 0.6698, 0.023], ["Hf", 0.9438, 0.538, 0.0464], ["Lu", 0.8316, 0.741, 0.2738], ["O", 0.7848, 0.1477, 0.0762], ["O", 0.7802, 0.5989, 0.994], ["O", 0.0725, 0.0421, 0.0829], ["O", 0.5317, 0.9365, 0.184], ["O", 0.3187, 0.4875, 0.9125], ["O", 0.0887, 0.3734, 0.4136], ["Lu", 0.665, 0.2205, 0.3886], ["Lu", 0.0289, 0.8599, 0.0888], ["O", 0.1707, 0.6754, 0.4294], ["O", 0.984, 0.3126, 0.621], ["Lu", 0.1223, 0.1956, 0.5511], ["Lu", 0.2934, 0.8439, 0.7488], ["Lu", 0.4625, 0.5736, 0.2312], ["Lu", 0.5791, 0.9535, 0.822], ["O", 0.9657, 0.9093, 0.9015], ["O", 0.6787, 0.3527, 0.9468], ["O", 0.9477, 0.1444, 0.2683], ["O", 0.7015, 0.0753, 0.7252]]}, "structure_after_r2scan": {"lattice_angstrom": [[11.665, -0.049, -0.025], [-0.049, 10.761, 0.063], [-0.025, 0.063, 11.517]], "sites_fractional": [["Hf", 0.9101, 0.0267, 0.3595], ["Lu", 0.1834, 0.0867, 0.2898], ["O", 0.1506, 0.2553, 0.2141], ["Lu", 0.3089, 0.4536, 0.7057], ["Lu", 0.1, 0.5509, 0.5225], ["O", 0.2325, 0.2553, 0.7347], ["O", 0.6966, 0.7655, 0.4512], ["Lu", 0.7524, 0.1924, 0.8717], ["O", 0.4668, 0.3435, 0.755], ["O", 0.492, 0.5642, 0.4137], ["Hf", 0.2449, 0.6387, 0.9876], ["O", 0.4613, 0.8239, 0.8063], ["O", 0.6315, 0.6948, 0.2251], ["Lu", 0.5486, 0.6846, 0.704], ["Lu", 0.0329, 0.6377, 0.7898], ["Lu", 0.7557, 0.5039, 0.8157], ["Lu", 0.5651, 0.8403, 0.3372], ["Lu", 0.473, 0.1184, 0.0997], ["O", 0.7498, 0.3273, 0.728], ["O", 0.8532, 0.6895, 0.7802], ["Lu", 0.9141, 0.4353, 0.3081], ["O", 0.585, 0.5882, 0.863], ["O", 0.1049, 0.2281, 0.9656], ["O", 0.9394, 0.6073, 0.2054], ["O", 0.6801, 0.8663, 0.9565], ["Lu", 0.6008, 0.2514, 0.6568], ["O", 0.7517, 0.9496, 0.3051], ["O", 0.0566, 0.9999, 0.6906], ["Hf", 0.3599, 0.6718, 0.4764], ["O", 0.5528, 0.1047, 0.9254], ["Lu", 0.969, 0.1834, 0.107], ["Lu", 0.0499, 0.3243, 0.7915], ["O", 0.0102, 0.6973, 0.6121], ["Lu", 0.2299, 0.3421, 0.0642], ["Lu", 0.9017, 0.1074, 0.6469], ["O", 0.4573, 0.8298, 0.5058], ["O", 0.2833, 0.1747, 0.4373], ["O", 0.2494, 0.948, 0.5828], ["O", 0.4703, 0.0843, 0.678], ["Lu", 0.3766, 0.1669, 0.8258], ["Lu", 0.4087, 0.0262, 0.5142], ["O", 0.3925, 0.7464, 0.2993], ["O", 0.6717, 0.8307, 0.6825], ["O", 0.0072, 0.7029, 0.974], ["Lu", 0.854, 0.8047, 0.9338], ["O", 0.9443, 0.4694, 0.8666], ["O", 0.8817, 0.9107, 0.5464], ["O", 0.5699, 0.0412, 0.424], ["O", 0.2686, 0.0067, 0.855], ["O", 0.7273, 0.4004, 0.3041], ["Lu", 0.2441, 0.3633, 0.3602], ["O", 0.6091, 0.3207, 0.4917], ["Lu", 0.7154, 0.9808, 0.1202], ["Lu", 0.0717, 0.8627, 0.5222], ["O", 0.8374, 0.8286, 0.1244], ["O", 0.8053, 0.1202, 0.4834], ["Lu", 0.6639, 0.5078, 0.4552], ["O", 0.5686, 0.4801, 0.1001], ["O", 0.9018, 0.3749, 0.1189], ["Lu", 0.3598, 0.8452, 0.1488], ["O", 0.3247, 0.4374, 0.2117], ["O", 0.2003, 0.7196, 0.8385], ["O", 0.1259, 0.4919, 0.7051], ["O", 0.9294, 0.1657, 0.8258], ["O", 0.4101, 0.6746, 0.0581], ["O", 0.3748, 0.6424, 0.6526], ["O", 0.2774, 0.4812, 0.5097], ["Lu", 0.8209, 0.7115, 0.5951], ["Lu", 0.0866, 0.0476, 0.8716], ["Lu", 0.4967, 0.4238, 0.9334], ["Lu", 0.7105, 0.3443, 0.1207], ["O", 0.3843, 0.2591, 0.9979], ["O", 0.198, 0.7764, 0.1013], ["O", 0.8507, 0.5761, 0.4355], ["O", 0.9747, 0.8385, 0.3419], ["O", 0.6863, 0.5674, 0.6356], ["O", 0.6137, 0.1878, 0.1887], ["O", 0.1297, 0.5081, 0.0397], ["O", 0.065, 0.0554, 0.4434], ["O", 0.3217, 0.0357, 0.1858], ["Lu", 0.7007, 0.9539, 0.5386], ["Lu", 0.6192, 0.6815, 0.0332], ["Hf", 0.9488, 0.5394, 0.0419], ["Lu", 0.8176, 0.7335, 0.2983], ["O", 0.7987, 0.1427, 0.0466], ["O", 0.7868, 0.6048, 0.9989], ["O", 0.0283, 0.0244, 0.2074], ["O", 0.5349, 0.9296, 0.1536], ["O", 0.3181, 0.4886, 0.902], ["O", 0.0762, 0.4243, 0.3876], ["Lu", 0.6856, 0.2027, 0.3642], ["Lu", 0.0243, 0.8327, 0.1414], ["O", 0.1923, 0.7144, 0.4635], ["O", 0.0206, 0.2538, 0.6198], ["Lu", 0.1643, 0.1398, 0.5899], ["Lu", 0.2981, 0.8525, 0.7458], ["Lu", 0.4634, 0.5653, 0.2262], ["Lu", 0.5921, 0.9539, 0.8103], ["O", 0.9856, 0.947, 0.9805], ["O", 0.6785, 0.3572, 0.9381], ["O", 0.8758, 0.1923, 0.2794], ["O", 0.7116, 0.0801, 0.7105]]}, "run_times": ["r²SCAN and HSE06 on the channel's crystal in our DFT code (4 atoms): 11 s on 16 vCPUs (Intel Xeon).", "melt, quench and vibrations of the glass with PET-MAD, 6 runs (102 atoms): 1,011 to 1,503 s each on 4 vCPUs (Intel Xeon).", "r²SCAN relaxation of the glass in our DFT code, 6 runs (102 atoms): 425 to 1,458 s each on 16 vCPUs (Intel Xeon).", "levels of the glass in our DFT code, once with HSE06 and twice with dielectric-dependent PBE0, 6 runs (102 atoms): 861 to 1,681 s each on 16 vCPUs (Intel Xeon).", "melt and quench of the insulator on the channel with PET-MAD, 10 runs (279 atoms): 492 to 1,626 s each on 16 vCPUs (AMD EPYC, Intel Xeon).", "r²SCAN relaxation of the stack in our DFT code, 10 runs (369 atoms): 461 to 1,441 s each on 16 vCPUs (AMD EPYC, Intel Xeon)."]}